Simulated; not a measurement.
{"formula": "YTiO3", "space_group": "Pnma", "property": "relaxed structure and ground state", "method": {"name": "r²SCAN+U (U = 1.4 eV on Ti)", "program": "dft", "in_general": "The crystal is relaxed with density functional theory in a plane-wave PAW code, using r²SCAN+U, with spin. That is r²SCAN, a meta-GGA functional, with Dudarev's U of 1.4 eV on Ti, 1 eV on V, 1 eV on Cr, 1.7 eV on Mn, 2.5 eV on Fe, 2.3 eV on Co, 2.4 eV on Ni, 2.7 eV on Mo and 3 eV on W. DFT starts from a learned potential's guess (PET-MAD or PET-OMat) where that lies near the starting structure, and from the starting structure too where the guess goes far. A few collinear magnetic orders are tried wherever a moment survives, and the relaxation keeps the starting symmetry unless such an order, or an order of the orbitals, lowers it. All this is at 0 K, for perfectly ordered crystals, without zero-point energy, spin–orbit coupling or long-range dispersion forces. Each U acts on the metal's d orbitals, made orthogonal to its neighbours' orbitals. Shinagawa et al. fitted the values to oxides' enthalpies and cathodes' voltages (2026, arXiv:2611.35542), and we refitted V's and Fe's to measured enthalpies, since theirs act on other orbitals and are too strong on these. With a U the d electrons can settle in several states. So where a magnetic ion's electrons have a choice of orbitals, or a magnet has little or no gap, the DFT code searches for the lowest state within the cell. Where its orbitals have less symmetry than the crystal, the atoms are free to follow. Bonding puts some charge into orbitals that are formally empty, most often under 0.4 of an electron for each orbital and spin, but up to about 0.75 in those that point at the anions around trivalent or tetravalent Mn or Ni. So a d shell's printed occupations add up to more than its ion's count, by about 0.3 for a divalent ion in an oxide, 1 for a trivalent one, 2 for a tetravalent one, and 2 to 4.5 where it is formally empty.", "caveats": ["The reference energies of O₂, F₂, Cl₂ and each metal with a U, and most values of U, were fitted to measured formation enthalpies, which may have included this crystal's."]}, "caution": "Some of these results are doubtful; see the notes after them.", "structure": {"cell": {"a": 5.725, "b": 7.613, "c": 5.332}, "sites": [["Y", "4c", 0.0749, 0.25, 0.4768], ["Ti", "4a", 0, 0, 0], ["O", "4c", 0.4553, 0.25, 0.625], ["O", "8d", 0.1894, 0.5585, 0.6903]], "relaxed_in": "r²SCAN+U (U = 1.4 eV on Ti)", "starting_structure": "a measured one from the Crystallography Open Database", "before_relaxation": {"space_group": "Pnma", "cell": {"a": 5.689, "b": 7.609, "c": 5.335}, "sites": [["Y", "4c", 0.0734, 0.25, 0.4789], ["Ti", "4a", 0, 0, 0], ["O", "4c", 0.4575, 0.25, 0.6209], ["O", "8d", 0.1906, 0.5582, 0.6903]]}}, "values": {"volume_Å3_per_atom": 11.62, "density_g_per_cm3": 5.28, "formation_energy_eV_per_atom": -3.595, "band_gap_eV": 1.2, "least_direct_gap_eV": 1.27, "magnetic_order": "ferromagnetic", "net_spin_moment_μB_per_formula_unit": 1.0, "largest_atomic_spin_moment_μB": 0.68}, "measured": ["Measured at 293 K: a = 5.689 Å, b = 7.609 Å and c = 5.335 Å (Hester et al., Acta Crystallographica B, 1997; COD 2101923). The relaxed volume is 0.6% larger. In the measured cell, the relaxed fractional coordinates put every atom within 0.03 Å of its measured place."], "notes_on_the_results": {"notes": ["Relaxed YTiO₃: space group Pnma, 20 atoms in the primitive cell, 11.62 Å³ per atom, 5.28 g/cm³", "Neighbours: Y has 8 O at 2.23 to 2.69 Å [1 more O at 3.28 Å]. Ti has 6 O (4 at 2.03 and 2 at 2.09 Å) [TiO₆ octahedron, angles 86 to 94°]. O1 has 2 Ti at 2.03 Å and 2 Y at 2.23 and 2.32 Å. O2 has 2 Ti at 2.03 and 2.09 Å and 3 Y (1 at 2.28, 1 at 2.51 and 1 at 2.69 Å). The shortest Y–Ti distance is 3.09 Å, Y–Y 3.75 Å and Ti–Ti 3.81 Å.", "Formation energy: −3.595 eV per atom, from hcp Y (space group P6_3/mmc, ferromagnetic in r²SCAN, unlike the real metal; the moments lower it by about 40 meV per atom), Ti's fitted energy and O₂'s fitted energy.", "Magnetism: ferromagnetic, with a net moment of 1.00 μB per formula unit (μ₀M = 0.201 T). The pairs that O bridges at over 140° are Ti–O–Ti at 3.91 Å (143°). The moments within atomic spheres, whose radii are about 0.4 of each atom's shortest bond and so grow with it, are Ti 0.68 μB.", "This is the lowest state found from 18 collinear starts. On the structure relaxed from parallel spins, rougher runs with fewer k-points give the states these energies in meV per Ti, by the share of Ti–Ti pairs that are opposed: parallel, 0; half at 3.81 Å, none at 3.91 Å and none at 5.72 Å, +2.3; all at 3.81 Å, none at 3.91 Å and none at 5.72 Å, +4.5; none at 3.81 Å, half at 3.91 Å and none at 5.72 Å, +7.4; none at 3.81 Å, all at 3.91 Å and none at 5.72 Å, +15.2. With the full k-points, and relaxed only where that promised a gain, the best other state of short period lies 4.5 meV per Ti higher. An order that turns over less often, as with two layers up and two down, or unevenly, as with one spin in four, lies closer to parallel spins, at +2.3 meV per Ti with the full k-points, but isn't counted as the best other state. The list leaves out further states, from +7.8 up.", "Occupations of the d shells' natural orbitals, out of 1 for each spin, with U = 1.4 eV on Ti: Ti, majority 0.93, 0.24, 0.22, 0.14, 0.11 and minority 0.22, 0.20, 0.11, 0.09, 0.08.", "These electrons may settle in several states, and this is the lowest that a search found in this cell.", "Band gap (r²SCAN+U): 1.20 eV, indirect, from a point near k = (0.37, 0.33, 0) to Γ. Both edges belong to the majority spin. The least direct gap within one spin is 1.27 eV, at a point near k = (0, 0.08, 0). Here k is in the reciprocal axes of the conventional cell."]}, "run_times": {"this_calculation": ["r²SCAN+U single point, 20 runs: from 5 s (20 atoms, 24 k-points, light settings) to 45 s (40 atoms, 18 k-points, spin-polarised, light settings) on 4 vCPUs (AMD EPYC), summing to 8.0 min.", "r²SCAN+U single point, 7 runs (spin-polarised): from 11 s (40 atoms, 16 k-points, light settings) to 75 s (40 atoms, 100 k-points) on 16 vCPUs, summing to 4.1 min.", "r²SCAN+U search for the lowest filling of the orbitals, 2 runs (20 atoms, 18 k-points, spin-polarised, light settings): 16 to 72 s each on 4 vCPUs (AMD EPYC).", "r²SCAN+U relaxation (20 atoms, 90 k-points, spin-polarised, 10 steps): 3.0 min on 16 vCPUs (AMD EPYC).", "r²SCAN+U single point with band energies, 3 runs (20 atoms, 200 k-points, spin-polarised): from 28 s (bands at 10 k-points) to 42 s (bands at 72 k-points) on 16 vCPUs, summing to 1.7 min.", "Together these used 3.0 vCPU-hours."]}}